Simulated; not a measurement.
{"formula": "LiInSe2", "space_group": "I-42d", "property": "band gap under pressure", "method": {"name": "r²SCAN+rVV10, from cells of slightly less and more volume with the shape and atoms relaxed, at 0 K", "program": "dft", "known_error": "In our tests of r²SCAN on nine mostly stiff crystals without moments, the gap's dE/d ln V was on average 1.0 eV from the measured one and its dE/dP 7 meV per GPa, though a soft crystal's error per GPa can be many times that."}, "notes": ["The remaining notes are on the crystal's structure and ground state.", "The gap in r²SCAN+rVV10 is typically 20 to 30% too narrow, by our tests."], "values": {"gap_slope_with_pressure_meV_per_GPa": 58.5, "gap_slope_with_log_volume_eV": -2.09, "least_direct_gap_slope_with_log_volume_eV": -2.09, "hydrostatic_bulk_modulus_GPa": 35.7}, "structure": {"cell": {"a": 5.948, "c": 11.687}, "sites": [["Li", "4a", 0, 0, 0], ["In", "4b", 0, 0, 0.5], ["Se", "8d", 0.241, 0.25, 0.125]], "relaxed_in": "r²SCAN+rVV10", "starting_structure": "a calculated one from the Materials Project"}, "ground_state": {"method": "r²SCAN+rVV10", "program": "dft", "energy_above_hull_meV_per_atom": 0, "band_gap_eV": 2.11, "magnetic_order": "none"}, "notes_on_the_results": {"notes": ["With 2% less and more volume (steps of 0.02 in ln V), and the shape and atoms relaxed, the pressure changes by +0.74 and −0.68 GPa, which is a bulk modulus of 35.7 GPa. Each 1% of volume changes a by 0.41% and c by 0.18%.", "The r²SCAN+rVV10 gap changes by +42 meV when squeezed and by −42 meV when stretched, so dE/d ln V is −2.09 eV and dE/dP is 58.5 meV per GPa.", "The gap stays direct, so the least direct gap has nearly the same slope."]}, "run_times": {"this_property": ["r²SCAN+rVV10 relaxation in a fixed cell, 5 runs (8 atoms, 200 k-points): from 7 s (1 step) to 14 s (3 steps) on 16 vCPUs (AMD EPYC), summing to 49 s.", "r²SCAN+rVV10 single point with band energies, 3 runs (8 atoms, 75 k-points, bands at 37 k-points): 13 to 14 s each on 4 vCPUs (AMD EPYC), summing to 41 s.", "Together these used 16 vCPU-minutes."]}}